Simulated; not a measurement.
{"material": "amorphous Nb₀.₉Si₀.₁O₂.₄₅ on GaN", "family": "amorphous insulators on GaN and silicon carbide", "design": {"channel": "GaN", "host": "Nb", "guest": "Si", "share": 0.1, "nitrogen": 0}, "what": "one periodic stack of amorphous Nb₀.₉Si₀.₁O₂.₄₅ and GaN(0001), with two interfaces", "formula": "Ga120Nb28H18N120O85Si3", "method": "Quenched from the melt with the learned potential PET-MAD, and partly relaxed in r²SCAN with the channel's inner planes held. The barriers use this stack's line-up, HSE06 edges for the channel, and dielectric-dependent PBE0 edges for the vibrating glass. The channel is two mirrored halves, whose backs are capped with hydrogen and face each other across a gap.", "check_against_measurements": {"summary": "Barriers for holes were compared with 18 photoemission values from three groups, mostly of simple oxides on GaN. A change of insulator within one group's values was 0.63 eV off, against 1.03 eV for predicting no change, but among the metal oxides alone it was hardly better than predicting no change. Barriers for electrons failed the same check (1.6 eV off, no better than no change), and oxynitrides, the interface's own dipole and the other properties are unchecked.", "properties": {"barrier for holes": {"bar": "missed, with an error in a change of 0.63 eV, where 0.5 was allowed and predicting no change gives 1.03", "least_change_taken_as_resolved": "0.65 eV"}}, "failed": {"barrier for electrons": "an error in a change of 1.63 eV, against a bar of 0.50 and 1.60 for predicting no change"}}, "known_limit": "Against 12 measured cases on GaN and SiC, ten of this method's conduction edges were within about 0.8 eV, as often high as low. MgO's was about 3 eV too low, and that of an oxide of Al and Ti 1.5 eV too high. So a change in the barrier for electrons between insulators was no better than predicting none.", "caveats": ["By our own rule, a cell is partly crystallised if its cations' strongest Bragg peak is over half a perfect crystal's. Glassy ones have 0.15 to 0.4 of it, and some lie between.", "The hybrid's gaps of these glasses can miss those of real films by about 2 eV either way. Silica's is 9.9 eV against a measured 8.9 (Afanas'ev and Stesmans, 2000), and MgO's barriers on GaN are 2.3 eV for holes and 0.1 for electrons, against a measured 1.2 and 2.8 (Supardan and colleagues, 2019)."], "quench_ps": 13.8, "partly_crystallised": false, "strongest_bragg_peak_of_the_cations": 0.28, "barriers_ev": {"electrons": 0.527, "holes": 1.539}, "r2scan_gap_at_one_k_point_ev": 2.171, "largest_force_left_ev_angstrom": 0.085, "structure_from_learned_potential": {"lattice_angstrom": [[9.567, 5.524, 0.0], [-9.567, 5.524, 0.0], [0.0, 0.0, 51.819]], "sites_fractional": [["Ga", 0.9996, 0.5027, 0.5418], ["Ga", 0.1697, 0.834, 0.5416], ["Ga", 0.9999, 0.0034, 0.5416], ["Ga", 0.1679, 0.3331, 0.5415], ["Ga", 0.3306, 0.664, 0.5406], ["Ga", 0.3316, 0.1644, 0.5417], ["Ga", 0.4985, 0.5017, 0.5411], ["Ga", 0.6689, 0.8378, 0.5413], ["Ga", 0.4986, 0.001, 0.5414], ["Ga", 0.6685, 0.336, 0.5415], ["Ga", 0.8334, 0.6679, 0.5418], ["Ga", 0.8338, 0.1688, 0.5409], ["N", 0.165, 0.6665, 0.5285], ["N", 0.3329, 0.0004, 0.5283], ["N", 0.1674, 0.1671, 0.5288], ["N", 0.3321, 0.4992, 0.528], ["N", 0.4987, 0.8332, 0.5297], ["N", 0.4994, 0.3332, 0.53], ["N", 0.6673, 0.6689, 0.5296], ["N", 0.8348, 0.0029, 0.5281], ["N", 0.6662, 0.168, 0.5294], ["N", 0.8342, 0.5021, 0.5286], ["N", 0.0014, 0.8355, 0.5303], ["N", 0.0018, 0.3369, 0.5298], ["Ga", 0.1662, 0.6665, 0.4913], ["Ga", 0.3331, 1.0, 0.4913], ["Ga", 0.1668, 0.1667, 0.4915], ["Ga", 0.3329, 0.4996, 0.4911], ["Ga", 0.4998, 0.8333, 0.4917], ["Ga", 0.4997, 0.3329, 0.4918], ["Ga", 0.667, 0.6671, 0.4917], ["Ga", 0.8339, 0.0005, 0.4911], ["Ga", 0.6666, 0.1668, 0.4916], ["Ga", 0.8338, 0.5004, 0.4914], ["Ga", 0.0005, 0.8338, 0.492], ["Ga", 0.0007, 0.3342, 0.4917], ["N", 0.0, 0.5, 0.479], ["N", 0.1667, 0.8333, 0.479], ["N", 0.0, 0.0, 0.479], ["N", 0.1667, 0.3333, 0.479], ["N", 0.3333, 0.6667, 0.479], ["N", 0.3333, 0.1667, 0.479], ["N", 0.5, 0.5, 0.479], ["N", 0.6667, 0.8333, 0.479], ["N", 0.5, 0.0, 0.479], ["N", 0.6667, 0.3333, 0.479], ["N", 0.8333, 0.6667, 0.479], ["N", 0.8333, 0.1667, 0.479], ["Ga", 0.0, 0.5, 0.4412], ["Ga", 0.1667, 0.8333, 0.4412], ["Ga", 0.0, 0.0, 0.4412], ["Ga", 0.1667, 0.3333, 0.4412], ["Ga", 0.3333, 0.6667, 0.4412], ["Ga", 0.3333, 0.1667, 0.4412], ["Ga", 0.5, 0.5, 0.4412], ["Ga", 0.6667, 0.8333, 0.4412], ["Ga", 0.5, 0.0, 0.4412], ["Ga", 0.6667, 0.3333, 0.4412], ["Ga", 0.8333, 0.6667, 0.4412], ["Ga", 0.8333, 0.1667, 0.4412], ["N", 0.1667, 0.6667, 0.4289], ["N", 0.3333, 1.0, 0.4289], ["N", 0.1667, 0.1667, 0.4289], ["N", 0.3333, 0.5, 0.4289], ["N", 0.5, 0.8333, 0.4289], ["N", 0.5, 0.3333, 0.4289], ["N", 0.6667, 0.6667, 0.4289], ["N", 0.8333, 1.0, 0.4289], ["N", 0.6667, 0.1667, 0.4289], ["N", 0.8333, 0.5, 0.4289], ["N", 0.0, 0.8333, 0.4289], ["N", 1.0, 0.3333, 0.4289], ["Ga", 0.1667, 0.6667, 0.3911], ["Ga", 0.3333, 1.0, 0.3911], ["Ga", 0.1667, 0.1667, 0.3911], ["Ga", 0.3333, 0.5, 0.3911], ["Ga", 0.5, 0.8333, 0.3911], ["Ga", 0.5, 0.3333, 0.3911], ["Ga", 0.6667, 0.6667, 0.3911], ["Ga", 0.8333, 1.0, 0.3911], ["Ga", 0.6667, 0.1667, 0.3911], ["Ga", 0.8333, 0.5, 0.3911], ["Ga", 0.0, 0.8333, 0.3911], ["Ga", 1.0, 0.3333, 0.3911], ["N", 0.0, 0.5, 0.3787], ["N", 0.1667, 0.8333, 0.3787], ["N", 0.0, 0.0, 0.3787], ["N", 0.1667, 0.3333, 0.3787], ["N", 0.3333, 0.6667, 0.3787], ["N", 0.3333, 0.1667, 0.3787], ["N", 0.5, 0.5, 0.3787], ["N", 0.6667, 0.8333, 0.3787], ["N", 0.5, 0.0, 0.3787], ["N", 0.6667, 0.3333, 0.3787], ["N", 0.8333, 0.6667, 0.3787], ["N", 0.8333, 0.1667, 0.3787], ["Ga", 0.0, 0.5, 0.341], ["Ga", 0.1667, 0.8333, 0.341], ["Ga", 0.0, 0.0, 0.341], ["Ga", 0.1667, 0.3333, 0.341], ["Ga", 0.3333, 0.6667, 0.341], ["Ga", 0.3333, 0.1667, 0.341], ["Ga", 0.5, 0.5, 0.341], ["Ga", 0.6667, 0.8333, 0.341], ["Ga", 0.5, 0.0, 0.341], ["Ga", 0.6667, 0.3333, 0.341], ["Ga", 0.8333, 0.6667, 0.341], ["Ga", 0.8333, 0.1667, 0.341], ["N", 0.1667, 0.6667, 0.3286], ["N", 0.3333, 1.0, 0.3286], ["N", 0.1667, 0.1667, 0.3286], ["N", 0.3333, 0.5, 0.3286], ["N", 0.5, 0.8333, 0.3286], ["N", 0.5, 0.3333, 0.3286], ["N", 0.6667, 0.6667, 0.3286], ["N", 0.8333, 1.0, 0.3286], ["N", 0.6667, 0.1667, 0.3286], ["N", 0.8333, 0.5, 0.3286], ["N", 0.0, 0.8333, 0.3286], ["N", 1.0, 0.3333, 0.3286], ["H", 0.3333, 1.0, 0.3089], ["H", 0.1667, 0.1667, 0.3089], ["H", 0.3333, 0.5, 0.3089], ["H", 0.5, 0.8333, 0.3089], ["H", 0.6667, 0.6667, 0.3089], ["H", 0.6667, 0.1667, 0.3089], ["H", 0.8333, 0.5, 0.3089], ["H", 0.0, 0.8333, 0.3089], ["H", 1.0, 0.3333, 0.3089], ["Ga", 0.9966, 0.5025, 0.0006], ["Ga", 0.1655, 0.8385, 0.9979], ["Ga", 0.9999, 0.0022, 0.001], ["Ga", 0.1677, 0.3362, 0.0028], ["Ga", 0.3341, 0.6707, 0.9991], ["Ga", 0.3331, 0.1687, 0.0008], ["Ga", 0.4994, 0.5006, 0.0012], ["Ga", 0.6709, 0.8321, 0.9983], ["Ga", 0.5048, 0.0056, 0.0007], ["Ga", 0.6656, 0.3381, 0.0012], ["Ga", 0.831, 0.6655, 0.9988], ["Ga", 0.8317, 0.1683, 0.0015], ["N", 0.1671, 0.6718, 0.0109], ["N", 0.334, 0.0006, 0.0116], ["N", 0.167, 0.1676, 0.0133], ["N", 0.3337, 0.5055, 0.0124], ["N", 0.5042, 0.8357, 0.011], ["N", 0.4974, 0.3334, 0.0137], ["N", 0.6663, 0.667, 0.0124], ["N", 0.8317, 0.9998, 0.0124], ["N", 0.6689, 0.1728, 0.0133], ["N", 0.8319, 0.503, 0.0134], ["N", 0.9981, 0.8336, 0.0117], ["N", 0.9993, 0.3369, 0.013], ["Ga", 0.1669, 0.6679, 0.0493], ["Ga", 0.3331, 0.9997, 0.0497], ["Ga", 0.1669, 0.1663, 0.0506], ["Ga", 0.334, 0.5014, 0.0502], ["Ga", 0.5013, 0.8335, 0.0494], ["Ga", 0.4998, 0.3332, 0.0506], ["Ga", 0.6674, 0.6671, 0.0499], ["Ga", 0.8327, 0.9992, 0.05], ["Ga", 0.6671, 0.1679, 0.0505], ["Ga", 0.833, 0.5007, 0.0503], ["Ga", 0.9996, 0.8326, 0.0496], ["Ga", 0.9994, 0.334, 0.0505], ["N", 0.0, 0.5, 0.0625], ["N", 0.1667, 0.8333, 0.0625], ["N", 0.0, 0.0, 0.0625], ["N", 0.1667, 0.3333, 0.0625], ["N", 0.3333, 0.6667, 0.0625], ["N", 0.3333, 0.1667, 0.0625], ["N", 0.5, 0.5, 0.0625], ["N", 0.6667, 0.8333, 0.0625], ["N", 0.5, 0.0, 0.0625], ["N", 0.6667, 0.3333, 0.0625], ["N", 0.8333, 0.6667, 0.0625], ["N", 0.8333, 0.1667, 0.0625], ["Ga", 0.0, 0.5, 0.1002], ["Ga", 0.1667, 0.8333, 0.1002], ["Ga", 0.0, 0.0, 0.1002], ["Ga", 0.1667, 0.3333, 0.1002], ["Ga", 0.3333, 0.6667, 0.1002], ["Ga", 0.3333, 0.1667, 0.1002], ["Ga", 0.5, 0.5, 0.1002], ["Ga", 0.6667, 0.8333, 0.1002], ["Ga", 0.5, 0.0, 0.1002], ["Ga", 0.6667, 0.3333, 0.1002], ["Ga", 0.8333, 0.6667, 0.1002], ["Ga", 0.8333, 0.1667, 0.1002], ["N", 0.1667, 0.6667, 0.1126], ["N", 0.3333, 1.0, 0.1126], ["N", 0.1667, 0.1667, 0.1126], ["N", 0.3333, 0.5, 0.1126], ["N", 0.5, 0.8333, 0.1126], ["N", 0.5, 0.3333, 0.1126], ["N", 0.6667, 0.6667, 0.1126], ["N", 0.8333, 1.0, 0.1126], ["N", 0.6667, 0.1667, 0.1126], ["N", 0.8333, 0.5, 0.1126], ["N", 0.0, 0.8333, 0.1126], ["N", 1.0, 0.3333, 0.1126], ["Ga", 0.1667, 0.6667, 0.1504], ["Ga", 0.3333, 1.0, 0.1504], ["Ga", 0.1667, 0.1667, 0.1504], ["Ga", 0.3333, 0.5, 0.1504], ["Ga", 0.5, 0.8333, 0.1504], ["Ga", 0.5, 0.3333, 0.1504], ["Ga", 0.6667, 0.6667, 0.1504], ["Ga", 0.8333, 1.0, 0.1504], ["Ga", 0.6667, 0.1667, 0.1504], ["Ga", 0.8333, 0.5, 0.1504], ["Ga", 0.0, 0.8333, 0.1504], ["Ga", 1.0, 0.3333, 0.1504], ["N", 0.0, 0.5, 0.1627], ["N", 0.1667, 0.8333, 0.1627], ["N", 0.0, 0.0, 0.1627], ["N", 0.1667, 0.3333, 0.1627], ["N", 0.3333, 0.6667, 0.1627], ["N", 0.3333, 0.1667, 0.1627], ["N", 0.5, 0.5, 0.1627], ["N", 0.6667, 0.8333, 0.1627], ["N", 0.5, 0.0, 0.1627], ["N", 0.6667, 0.3333, 0.1627], ["N", 0.8333, 0.6667, 0.1627], ["N", 0.8333, 0.1667, 0.1627], ["Ga", 0.0, 0.5, 0.2005], ["Ga", 0.1667, 0.8333, 0.2005], ["Ga", 0.0, 0.0, 0.2005], ["Ga", 0.1667, 0.3333, 0.2005], ["Ga", 0.3333, 0.6667, 0.2005], ["Ga", 0.3333, 0.1667, 0.2005], ["Ga", 0.5, 0.5, 0.2005], ["Ga", 0.6667, 0.8333, 0.2005], ["Ga", 0.5, 0.0, 0.2005], ["Ga", 0.6667, 0.3333, 0.2005], ["Ga", 0.8333, 0.6667, 0.2005], ["Ga", 0.8333, 0.1667, 0.2005], ["N", 0.1667, 0.6667, 0.2128], ["N", 0.3333, 1.0, 0.2128], ["N", 0.1667, 0.1667, 0.2128], ["N", 0.3333, 0.5, 0.2128], ["N", 0.5, 0.8333, 0.2128], ["N", 0.5, 0.3333, 0.2128], ["N", 0.6667, 0.6667, 0.2128], ["N", 0.8333, 1.0, 0.2128], ["N", 0.6667, 0.1667, 0.2128], ["N", 0.8333, 0.5, 0.2128], ["N", 0.0, 0.8333, 0.2128], ["N", 1.0, 0.3333, 0.2128], ["H", 0.3333, 1.0, 0.2325], ["H", 0.1667, 0.1667, 0.2325], ["H", 0.3333, 0.5, 0.2325], ["H", 0.5, 0.8333, 0.2325], ["H", 0.6667, 0.6667, 0.2325], ["H", 0.6667, 0.1667, 0.2325], ["H", 0.8333, 0.5, 0.2325], ["H", 0.0, 0.8333, 0.2325], ["H", 1.0, 0.3333, 0.2325], ["O", 0.473, 0.5081, 0.5758], ["O", 0.3639, 0.3741, 0.7679], ["O", 0.1868, 0.324, 0.5769], ["O", 0.8406, 0.1681, 0.5763], ["O", 0.4835, 0.9048, 0.922], ["O", 0.4425, 0.4309, 0.8217], ["O", 0.7078, 0.0513, 0.6239], ["Nb", 0.4824, 0.3369, 0.9459], ["O", 0.4778, 0.0129, 0.5764], ["Nb", 0.1082, 0.7915, 0.6515], ["O", 0.7973, 0.2314, 0.6692], ["O", 0.8182, 0.648, 0.9633], ["Nb", 0.3996, 0.7192, 0.9295], ["O", 0.6472, 0.9626, 0.8674], ["O", 0.521, 0.6546, 0.9259], ["O", 0.5459, 0.1272, 0.6766], ["O", 0.1641, 0.3324, 0.8866], ["Nb", 0.5057, 0.1567, 0.8009], ["O", 0.8485, 0.7045, 0.7184], ["Nb", 0.5076, 0.4761, 0.7857], ["O", 0.1996, 0.8248, 0.5767], ["O", 0.7547, 0.8612, 0.7629], ["O", 0.4618, 0.0914, 0.766], ["Nb", 0.0974, 0.9609, 0.9383], ["O", 0.3374, 0.6874, 0.9633], ["Nb", 0.0709, 0.4722, 0.8992], ["O", 0.343, 0.189, 0.965], ["O", 0.7008, 0.8118, 0.963], ["O", 0.4809, 0.1092, 0.625], ["O", 0.021, 0.3447, 0.9254], ["Nb", 0.3462, 0.0048, 0.5998], ["O", 0.9058, 0.078, 0.8771], ["O", 0.475, 0.8638, 0.6842], ["O", 0.2724, 0.9221, 0.6719], ["O", 0.053, 0.6572, 0.7351], ["O", 0.3949, 0.2849, 0.8687], ["O", 0.1624, 0.3028, 0.8294], ["O", 0.294, 0.6249, 0.5754], ["O", 0.1508, 0.3236, 0.9673], ["O", 0.3986, 0.9847, 0.7181], ["Si", 0.757, 0.9814, 0.8916], ["Nb", 0.668, 0.6859, 0.6318], ["O", 0.9965, 0.0289, 0.5769], ["O", 0.6808, 0.5275, 0.9255], ["O", 0.7687, 0.3096, 0.9299], ["O", 0.7495, 0.0768, 0.9145], ["O", 0.3709, 0.3381, 0.918], ["Nb", 0.6841, 0.0445, 0.8337], ["O", 0.5534, 0.9886, 0.8014], ["O", 0.6526, 0.3588, 0.9658], ["O", 0.7102, 0.9082, 0.8147], ["O", 0.2677, 0.8266, 0.622], ["O", 0.0433, 0.6536, 0.6783], ["Nb", 0.1656, 0.6577, 0.6001], ["Nb", 0.7191, 0.721, 0.7372], ["O", 0.8415, 0.1563, 0.9658], ["O", 0.6627, 0.576, 0.7606], ["Nb", 0.9416, 0.5871, 0.7096], ["Nb", 0.2408, 0.2036, 0.8949], ["O", 0.4888, 0.4797, 0.966], ["Nb", 0.5856, 0.7849, 0.6939], ["O", 0.8684, 0.181, 0.8331], ["O", 0.209, 0.5402, 0.6186], ["O", 0.1903, 0.0219, 0.6186], ["O", 0.7425, 0.8946, 0.7104], ["O", 0.6995, 0.3694, 0.5765], ["O", 0.5848, 0.3426, 0.7927], ["Nb", 0.0051, 0.2016, 0.9478], ["O", 0.657, 0.1548, 0.7298], ["O", 0.0749, 0.126, 0.9216], ["O", 0.8337, 0.6518, 0.5773], ["O", 0.6376, 0.7073, 0.6673], ["O", 0.3391, 0.1319, 0.8164], ["O", 0.6975, 0.8804, 0.5757], ["O", 0.7419, 0.8418, 0.9047], ["O", 0.1432, 0.1289, 0.8608], ["O", 0.7912, 0.8535, 0.6198], ["O", 0.4904, 0.6296, 0.6203], ["Nb", 0.6683, 0.1761, 0.6403], ["O", 0.9593, 0.5028, 0.966], ["O", 0.7237, 0.4306, 0.7], ["O", 0.9699, 0.555, 0.9117], ["O", 0.5518, 0.0447, 0.9666], ["O", 0.9969, 0.5265, 0.5783], ["Nb", 0.724, 0.7199, 0.9347], ["O", 0.2249, 0.0343, 0.9093], ["Nb", 0.6153, 0.1119, 0.9341], ["Si", 0.4176, 0.9781, 0.687], ["O", 0.2939, 0.3265, 0.6188], ["O", 0.9357, 0.8184, 0.9262], ["O", 0.5386, 0.6492, 0.7198], ["O", 0.1587, 0.8798, 0.963], ["O", 0.2548, 0.6211, 0.9042], ["Nb", 0.3337, 0.4862, 0.5989], ["O", 0.0002, 0.3952, 0.8667], ["O", 0.925, 0.3996, 0.7124], ["O", 0.9854, 0.8415, 0.6542], ["O", 0.7175, 0.5521, 0.6244], ["O", 0.5318, 0.9053, 0.753], ["Nb", 0.8323, 0.4902, 0.9411], ["O", 0.5049, 0.6637, 0.7873], ["O", 0.3036, 0.1294, 0.5772], ["O", 0.0144, 0.0307, 0.9652], ["O", 0.9965, 0.1301, 0.6196], ["O", 0.7659, 0.3414, 0.6241], ["Nb", 0.821, 0.5095, 0.5983], ["Nb", 0.0313, 0.2374, 0.8572], ["Nb", 0.3103, 0.2611, 0.8368], ["O", 0.5053, 0.183, 0.9246], ["Nb", 0.1528, 0.1523, 0.6029], ["O", 0.6086, 0.1703, 0.8321], ["Si", 0.5098, 0.0316, 0.7417], ["Nb", 0.6059, 0.8539, 0.7829], ["O", 0.0087, 0.6384, 0.6218], ["Nb", 0.8232, 0.0246, 0.5972], ["Nb", 0.7442, 0.2779, 0.7009]]}, "structure_after_r2scan": {"lattice_angstrom": [[9.567, 5.524, 0.0], [-9.567, 5.524, 0.0], [0.0, 0.0, 51.819]], "sites_fractional": [["Ga", 0.9994, 0.5003, 0.5411], ["Ga", 0.1695, 0.8321, 0.5415], ["Ga", 0.0002, 0.0021, 0.5414], ["Ga", 0.1687, 0.3321, 0.5414], ["Ga", 0.3312, 0.6628, 0.5402], ["Ga", 0.3314, 0.1625, 0.5418], ["Ga", 0.4992, 0.5005, 0.5408], ["Ga", 0.6697, 0.8358, 0.5414], ["Ga", 0.498, 0.9997, 0.5419], ["Ga", 0.6683, 0.334, 0.541], ["Ga", 0.8338, 0.6654, 0.542], ["Ga", 0.8334, 0.1666, 0.541], ["N", 0.1654, 0.665, 0.5284], ["N", 0.3327, 0.9986, 0.5284], ["N", 0.1677, 0.166, 0.5288], ["N", 0.3325, 0.4981, 0.5279], ["N", 0.4997, 0.8326, 0.5299], ["N", 0.4992, 0.3316, 0.5299], ["N", 0.6685, 0.6675, 0.5295], ["N", 0.835, 0.0015, 0.5281], ["N", 0.6657, 0.1656, 0.5294], ["N", 0.8344, 0.5004, 0.5284], ["N", 0.0012, 0.8337, 0.5303], ["N", 0.0017, 0.3344, 0.5297], ["Ga", 0.1663, 0.6665, 0.4912], ["Ga", 0.3332, 0.9999, 0.4913], ["Ga", 0.1669, 0.1666, 0.4915], ["Ga", 0.3329, 0.4994, 0.491], ["Ga", 0.5002, 0.8336, 0.4918], ["Ga", 0.4995, 0.3327, 0.4918], ["Ga", 0.6673, 0.667, 0.4917], ["Ga", 0.8338, 0.0003, 0.4912], ["Ga", 0.6664, 0.1663, 0.4916], ["Ga", 0.8337, 0.5004, 0.4912], ["Ga", 0.0003, 0.8335, 0.492], ["Ga", 0.0006, 0.3337, 0.4917], ["N", 0.0, 0.5, 0.479], ["N", 0.1667, 0.8333, 0.479], ["N", 0.0, 0.0, 0.479], ["N", 0.1667, 0.3333, 0.479], ["N", 0.3333, 0.6667, 0.479], ["N", 0.3333, 0.1667, 0.479], ["N", 0.5, 0.5, 0.479], ["N", 0.6667, 0.8333, 0.479], ["N", 0.5, 0.0, 0.479], ["N", 0.6667, 0.3333, 0.479], ["N", 0.8333, 0.6667, 0.479], ["N", 0.8333, 0.1667, 0.479], ["Ga", 0.0, 0.5, 0.4412], ["Ga", 0.1667, 0.8333, 0.4412], ["Ga", 0.0, 0.0, 0.4412], ["Ga", 0.1667, 0.3333, 0.4412], ["Ga", 0.3333, 0.6667, 0.4412], ["Ga", 0.3333, 0.1667, 0.4412], ["Ga", 0.5, 0.5, 0.4412], ["Ga", 0.6667, 0.8333, 0.4412], ["Ga", 0.5, 0.0, 0.4412], ["Ga", 0.6667, 0.3333, 0.4412], ["Ga", 0.8333, 0.6667, 0.4412], ["Ga", 0.8333, 0.1667, 0.4412], ["N", 0.1667, 0.6667, 0.4289], ["N", 0.3333, 1.0, 0.4289], ["N", 0.1667, 0.1667, 0.4289], ["N", 0.3333, 0.5, 0.4289], ["N", 0.5, 0.8333, 0.4289], ["N", 0.5, 0.3333, 0.4289], ["N", 0.6667, 0.6667, 0.4289], ["N", 0.8333, 1.0, 0.4289], ["N", 0.6667, 0.1667, 0.4289], ["N", 0.8333, 0.5, 0.4289], ["N", 0.0, 0.8333, 0.4289], ["N", 1.0, 0.3333, 0.4289], ["Ga", 0.1667, 0.6667, 0.3911], ["Ga", 0.3333, 1.0, 0.3911], ["Ga", 0.1667, 0.1667, 0.3911], ["Ga", 0.3333, 0.5, 0.3911], ["Ga", 0.5, 0.8333, 0.3911], ["Ga", 0.5, 0.3333, 0.3911], ["Ga", 0.6667, 0.6667, 0.3911], ["Ga", 0.8333, 1.0, 0.3911], ["Ga", 0.6667, 0.1667, 0.3911], ["Ga", 0.8333, 0.5, 0.3911], ["Ga", 0.0, 0.8333, 0.3911], ["Ga", 1.0, 0.3333, 0.3911], ["N", 0.0, 0.5, 0.3787], ["N", 0.1667, 0.8333, 0.3787], ["N", 0.0, 0.0, 0.3787], ["N", 0.1667, 0.3333, 0.3787], ["N", 0.3333, 0.6667, 0.3787], ["N", 0.3333, 0.1667, 0.3787], ["N", 0.5, 0.5, 0.3787], ["N", 0.6667, 0.8333, 0.3787], ["N", 0.5, 0.0, 0.3787], ["N", 0.6667, 0.3333, 0.3787], ["N", 0.8333, 0.6667, 0.3787], ["N", 0.8333, 0.1667, 0.3787], ["Ga", 0.0, 0.5, 0.341], ["Ga", 0.1667, 0.8333, 0.341], ["Ga", 0.0, 0.0, 0.341], ["Ga", 0.1667, 0.3333, 0.341], ["Ga", 0.3333, 0.6667, 0.341], ["Ga", 0.3333, 0.1667, 0.341], ["Ga", 0.5, 0.5, 0.341], ["Ga", 0.6667, 0.8333, 0.341], ["Ga", 0.5, 0.0, 0.341], ["Ga", 0.6667, 0.3333, 0.341], ["Ga", 0.8333, 0.6667, 0.341], ["Ga", 0.8333, 0.1667, 0.341], ["N", 0.1667, 0.6667, 0.3286], ["N", 0.3333, 1.0, 0.3286], ["N", 0.1667, 0.1667, 0.3286], ["N", 0.3333, 0.5, 0.3286], ["N", 0.5, 0.8333, 0.3286], ["N", 0.5, 0.3333, 0.3286], ["N", 0.6667, 0.6667, 0.3286], ["N", 0.8333, 1.0, 0.3286], ["N", 0.6667, 0.1667, 0.3286], ["N", 0.8333, 0.5, 0.3286], ["N", 0.0, 0.8333, 0.3286], ["N", 1.0, 0.3333, 0.3286], ["H", 0.3333, 1.0, 0.3089], ["H", 0.1667, 0.1667, 0.3089], ["H", 0.3333, 0.5, 0.3089], ["H", 0.5, 0.8333, 0.3089], ["H", 0.6667, 0.6667, 0.3089], ["H", 0.6667, 0.1667, 0.3089], ["H", 0.8333, 0.5, 0.3089], ["H", 0.0, 0.8333, 0.3089], ["H", 1.0, 0.3333, 0.3089], ["Ga", 0.9961, 0.5008, 0.0002], ["Ga", 0.1657, 0.8366, 0.9983], ["Ga", 1.0, 1.0, 0.0014], ["Ga", 0.1679, 0.3352, 0.0025], ["Ga", 0.3333, 0.6686, 0.9991], ["Ga", 0.3333, 0.1679, 0.0007], ["Ga", 0.4994, 0.4992, 0.0009], ["Ga", 0.6708, 0.8304, 0.9985], ["Ga", 0.5046, 0.0038, 0.0003], ["Ga", 0.6648, 0.3362, 0.0011], ["Ga", 0.83, 0.6629, 0.9988], ["Ga", 0.8326, 0.1658, 0.0014], ["N", 0.1663, 0.6696, 0.011], ["N", 0.3346, 0.9999, 0.0116], ["N", 0.1671, 0.1669, 0.0133], ["N", 0.3339, 0.5038, 0.0124], ["N", 0.5038, 0.8341, 0.0109], ["N", 0.4976, 0.3328, 0.0136], ["N", 0.6661, 0.6652, 0.0125], ["N", 0.8318, 0.9975, 0.0127], ["N", 0.6692, 0.1709, 0.0129], ["N", 0.8317, 0.5008, 0.0132], ["N", 0.9977, 0.8312, 0.0118], ["N", 0.9995, 0.3355, 0.0127], ["Ga", 0.1666, 0.6674, 0.0494], ["Ga", 0.3333, 0.9997, 0.0497], ["Ga", 0.167, 0.1665, 0.0506], ["Ga", 0.334, 0.5012, 0.0502], ["Ga", 0.5011, 0.8333, 0.0494], ["Ga", 0.4998, 0.3333, 0.0506], ["Ga", 0.6672, 0.6667, 0.0499], ["Ga", 0.8326, 0.9989, 0.0502], ["Ga", 0.6671, 0.1677, 0.0503], ["Ga", 0.833, 0.5005, 0.0503], ["Ga", 0.9994, 0.8322, 0.0497], ["Ga", 0.9995, 0.3339, 0.0503], ["N", 0.0, 0.5, 0.0625], ["N", 0.1667, 0.8333, 0.0625], ["N", 0.0, 0.0, 0.0625], ["N", 0.1667, 0.3333, 0.0625], ["N", 0.3333, 0.6667, 0.0625], ["N", 0.3333, 0.1667, 0.0625], ["N", 0.5, 0.5, 0.0625], ["N", 0.6667, 0.8333, 0.0625], ["N", 0.5, 0.0, 0.0625], ["N", 0.6667, 0.3333, 0.0625], ["N", 0.8333, 0.6667, 0.0625], ["N", 0.8333, 0.1667, 0.0625], ["Ga", 0.0, 0.5, 0.1002], ["Ga", 0.1667, 0.8333, 0.1002], ["Ga", 0.0, 0.0, 0.1002], ["Ga", 0.1667, 0.3333, 0.1002], ["Ga", 0.3333, 0.6667, 0.1002], ["Ga", 0.3333, 0.1667, 0.1002], ["Ga", 0.5, 0.5, 0.1002], ["Ga", 0.6667, 0.8333, 0.1002], ["Ga", 0.5, 0.0, 0.1002], ["Ga", 0.6667, 0.3333, 0.1002], ["Ga", 0.8333, 0.6667, 0.1002], ["Ga", 0.8333, 0.1667, 0.1002], ["N", 0.1667, 0.6667, 0.1126], ["N", 0.3333, 1.0, 0.1126], ["N", 0.1667, 0.1667, 0.1126], ["N", 0.3333, 0.5, 0.1126], ["N", 0.5, 0.8333, 0.1126], ["N", 0.5, 0.3333, 0.1126], ["N", 0.6667, 0.6667, 0.1126], ["N", 0.8333, 1.0, 0.1126], ["N", 0.6667, 0.1667, 0.1126], ["N", 0.8333, 0.5, 0.1126], ["N", 0.0, 0.8333, 0.1126], ["N", 1.0, 0.3333, 0.1126], ["Ga", 0.1667, 0.6667, 0.1504], ["Ga", 0.3333, 1.0, 0.1504], ["Ga", 0.1667, 0.1667, 0.1504], ["Ga", 0.3333, 0.5, 0.1504], ["Ga", 0.5, 0.8333, 0.1504], ["Ga", 0.5, 0.3333, 0.1504], ["Ga", 0.6667, 0.6667, 0.1504], ["Ga", 0.8333, 1.0, 0.1504], ["Ga", 0.6667, 0.1667, 0.1504], ["Ga", 0.8333, 0.5, 0.1504], ["Ga", 0.0, 0.8333, 0.1504], ["Ga", 1.0, 0.3333, 0.1504], ["N", 0.0, 0.5, 0.1627], ["N", 0.1667, 0.8333, 0.1627], ["N", 0.0, 0.0, 0.1627], ["N", 0.1667, 0.3333, 0.1627], ["N", 0.3333, 0.6667, 0.1627], ["N", 0.3333, 0.1667, 0.1627], ["N", 0.5, 0.5, 0.1627], ["N", 0.6667, 0.8333, 0.1627], ["N", 0.5, 0.0, 0.1627], ["N", 0.6667, 0.3333, 0.1627], ["N", 0.8333, 0.6667, 0.1627], ["N", 0.8333, 0.1667, 0.1627], ["Ga", 0.0, 0.5, 0.2005], ["Ga", 0.1667, 0.8333, 0.2005], ["Ga", 0.0, 0.0, 0.2005], ["Ga", 0.1667, 0.3333, 0.2005], ["Ga", 0.3333, 0.6667, 0.2005], ["Ga", 0.3333, 0.1667, 0.2005], ["Ga", 0.5, 0.5, 0.2005], ["Ga", 0.6667, 0.8333, 0.2005], ["Ga", 0.5, 0.0, 0.2005], ["Ga", 0.6667, 0.3333, 0.2005], ["Ga", 0.8333, 0.6667, 0.2005], ["Ga", 0.8333, 0.1667, 0.2005], ["N", 0.1667, 0.6667, 0.2128], ["N", 0.3333, 1.0, 0.2128], ["N", 0.1667, 0.1667, 0.2128], ["N", 0.3333, 0.5, 0.2128], ["N", 0.5, 0.8333, 0.2128], ["N", 0.5, 0.3333, 0.2128], ["N", 0.6667, 0.6667, 0.2128], ["N", 0.8333, 1.0, 0.2128], ["N", 0.6667, 0.1667, 0.2128], ["N", 0.8333, 0.5, 0.2128], ["N", 0.0, 0.8333, 0.2128], ["N", 1.0, 0.3333, 0.2128], ["H", 0.3333, 1.0, 0.2325], ["H", 0.1667, 0.1667, 0.2325], ["H", 0.3333, 0.5, 0.2325], ["H", 0.5, 0.8333, 0.2325], ["H", 0.6667, 0.6667, 0.2325], ["H", 0.6667, 0.1667, 0.2325], ["H", 0.8333, 0.5, 0.2325], ["H", 0.0, 0.8333, 0.2325], ["H", 1.0, 0.3333, 0.2325], ["O", 0.476, 0.5077, 0.5754], ["O", 0.3612, 0.3319, 0.7675], ["O", 0.189, 0.3253, 0.5768], ["O", 0.8376, 0.16, 0.5764], ["O", 0.4596, 0.8877, 0.9219], ["O", 0.4335, 0.3894, 0.8217], ["O", 0.7038, 0.0388, 0.6233], ["Nb", 0.4794, 0.3351, 0.9453], ["O", 0.47, 0.0043, 0.5768], ["Nb", 0.1041, 0.7475, 0.6533], ["O", 0.7912, 0.2188, 0.6686], ["O", 0.8112, 0.6364, 0.9636], ["Nb", 0.3866, 0.7032, 0.9294], ["O", 0.6385, 0.9238, 0.8667], ["O", 0.5171, 0.6493, 0.9263], ["O", 0.5406, 0.0853, 0.6785], ["O", 0.1583, 0.3133, 0.8856], ["Nb", 0.4917, 0.1095, 0.8013], ["O", 0.8554, 0.6616, 0.7213], ["Nb", 0.5025, 0.4335, 0.7859], ["O", 0.1928, 0.8176, 0.5767], ["O", 0.7504, 0.8169, 0.7643], ["O", 0.4457, 0.0408, 0.7668], ["Nb", 0.093, 0.9477, 0.9386], ["O", 0.3305, 0.6752, 0.9634], ["Nb", 0.0586, 0.4487, 0.8979], ["O", 0.3437, 0.1889, 0.9651], ["O", 0.7009, 0.8073, 0.9633], ["O", 0.4725, 0.0937, 0.626], ["O", 0.0045, 0.3183, 0.9236], ["Nb", 0.338, 0.9963, 0.6003], ["O", 0.8987, 0.0635, 0.8778], ["O", 0.4788, 0.8245, 0.6866], ["O", 0.272, 0.8728, 0.6729], ["O", 0.0608, 0.6099, 0.7364], ["O", 0.3865, 0.2533, 0.8688], ["O", 0.1547, 0.2678, 0.8285], ["O", 0.2966, 0.6247, 0.5751], ["O", 0.1563, 0.3239, 0.9668], ["O", 0.3873, 0.9362, 0.7194], ["Si", 0.7483, 0.9629, 0.8914], ["Nb", 0.6729, 0.6804, 0.6311], ["O", 0.9989, 0.0269, 0.5768], ["O", 0.6745, 0.514, 0.9255], ["O", 0.7598, 0.2902, 0.9319], ["O", 0.7244, 0.059, 0.9119], ["O", 0.3634, 0.3282, 0.9176], ["Nb", 0.6785, 0.006, 0.8331], ["O", 0.5514, 0.9506, 0.8013], ["O", 0.6479, 0.3535, 0.966], ["O", 0.7045, 0.868, 0.8149], ["O", 0.2563, 0.8134, 0.622], ["O", 0.0323, 0.6067, 0.6798], ["Nb", 0.1642, 0.6489, 0.5988], ["Nb", 0.7221, 0.6774, 0.7384], ["O", 0.8477, 0.1459, 0.9662], ["O", 0.6636, 0.5341, 0.7625], ["Nb", 0.9426, 0.5384, 0.712], ["Nb", 0.2343, 0.1865, 0.8947], ["O", 0.4901, 0.4802, 0.9656], ["Nb", 0.5857, 0.7413, 0.6959], ["O", 0.8624, 0.1461, 0.8317], ["O", 0.2141, 0.5384, 0.6184], ["O", 0.1911, 0.0245, 0.6183], ["O", 0.7438, 0.8483, 0.7126], ["O", 0.6981, 0.3602, 0.576], ["O", 0.5742, 0.294, 0.7931], ["Nb", 0.0103, 0.1943, 0.9482], ["O", 0.6453, 0.1089, 0.7311], ["O", 0.0715, 0.1115, 0.9217], ["O", 0.8366, 0.6428, 0.5774], ["O", 0.6444, 0.6839, 0.6674], ["O", 0.3252, 0.0884, 0.8171], ["O", 0.7016, 0.8716, 0.5759], ["O", 0.7428, 0.8316, 0.9062], ["O", 0.1328, 0.1027, 0.8616], ["O", 0.8002, 0.8506, 0.6207], ["O", 0.4972, 0.6316, 0.6196], ["Nb", 0.6615, 0.1596, 0.6401], ["O", 0.9567, 0.4939, 0.9655], ["O", 0.7139, 0.3888, 0.7037], ["O", 0.9534, 0.5262, 0.9104], ["O", 0.5487, 0.0372, 0.966], ["O", 0.997, 0.5165, 0.5776], ["Nb", 0.7176, 0.708, 0.9358], ["O", 0.2196, 0.0182, 0.9097], ["Nb", 0.5977, 0.0955, 0.9326], ["Si", 0.4155, 0.9337, 0.6885], ["O", 0.3007, 0.3266, 0.6184], ["O", 0.9311, 0.8034, 0.927], ["O", 0.5439, 0.5984, 0.7203], ["O", 0.1582, 0.8703, 0.9632], ["O", 0.2412, 0.5973, 0.9048], ["Nb", 0.3381, 0.4856, 0.5989], ["O", 0.9929, 0.3724, 0.865], ["O", 0.9148, 0.3483, 0.714], ["O", 0.9974, 0.8165, 0.6555], ["O", 0.7162, 0.543, 0.6232], ["O", 0.524, 0.858, 0.7531], ["Nb", 0.8238, 0.4731, 0.9413], ["O", 0.4987, 0.6202, 0.7874], ["O", 0.3031, 0.1263, 0.577], ["O", 0.0179, 0.0244, 0.9657], ["O", 0.9986, 0.1329, 0.6191], ["O", 0.7554, 0.3237, 0.6234], ["Nb", 0.82, 0.4974, 0.5981], ["Nb", 0.0236, 0.2143, 0.8561], ["Nb", 0.2999, 0.2218, 0.8366], ["O", 0.4977, 0.1785, 0.9239], ["Nb", 0.1553, 0.1539, 0.6025], ["O", 0.5964, 0.1261, 0.8324], ["Si", 0.4991, 0.9842, 0.7428], ["Nb", 0.6007, 0.8099, 0.783], ["O", 0.0039, 0.6114, 0.6221], ["Nb", 0.8258, 0.0191, 0.5972], ["Nb", 0.7308, 0.2354, 0.7022]]}, "definitions": "The barrier for holes is the channel's valence edge less the insulator's, and that for electrons is the insulator's conduction edge less the channel's. By our own rule, the glass's valence edge passes over one filled level for every 20 anions, which in oxides usually puts it 0.2 to 0.7 eV under the highest, and with nitrogen can put it further. Its conduction edge passes over up to as many empty levels that are spread over fewer than ten atoms.", "run_times": ["r²SCAN and HSE06 on the channel's crystal (4 atoms): 11 s on 16 vCPUs (Intel Xeon).", "melt, quench and vibrations of the glass with PET-MAD, 6 runs (100 atoms): 766 to 1,734 s each on 4 vCPUs (AMD EPYC, Intel Xeon).", "r²SCAN relaxation of the glass in the DFT code, 6 runs (100 atoms): 225 to 1,044 s each on 16 vCPUs (AMD EPYC, Intel Xeon).", "levels of the glass in the DFT code, once with HSE06 and twice with dielectric-dependent PBE0, 6 runs (100 atoms): 267 to 774 s each on 16 vCPUs (AMD EPYC, Intel Xeon).", "melt and quench of the insulator on the channel with PET-MAD, 10 runs (284 atoms): 726 to 4,429 s each on 16 vCPUs (AMD EPYC, Intel Xeon).", "r²SCAN relaxation of the stack in the DFT code, 10 runs (374 atoms): 495 to 721 s each on 16 vCPUs (AMD EPYC)."]}